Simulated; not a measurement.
{"formula": "Ca8InN4", "space_group": "I4/m", "property": "electric field gradients and quadrupole couplings", "method": {"name": "r²SCAN", "program": "dft", "known_error": "In our tests on 74 crystals, none a known magnet or with a U, 83 quadrupole couplings lay typically 10% from the measured ones, but small ones can be far off, and in four salts with nearly degenerate d orbitals Fe's Mössbauer splittings were mostly 1.6 to 3 times too large."}, "notes": ["The gradients are for atoms at rest. Vzz is the tensor's principal value of largest size. A coupling is the size of eQVzz/h, for the isotope's tabulated quadrupole moment Q (Stone, IAEA, INDC(NDS)-0833, 2021). A site's number counts its element's sites in the structure's order.", "Spin–orbit coupling is left out, which can move the gradients at and beside In. In our tests it moved some heavy elements' by next to nothing, and Bi's in Bi₂Se₃ by over half.", "The gradients are those of the magnetic state, whose order, uneven filling of the orbitals or slight distortion can give a site a gradient or an asymmetry that the structure's symmetry forbids. Where it makes a site's atoms differ, the largest is given. An NQR line leaves out the hyperfine field of that order, which would split it.", "The remaining notes are on the crystal's structure and ground state.", "r²SCAN can give a metal moments that are too large, or that the real one lacks, and can choose the wrong order."], "caution": "Some of these results are doubtful; see the notes after them.", "values": {"sites": {"Ca1": {"Vzz_1e21_V_per_m2": 7.57, "asymmetry": 0.7, "isotope": "43Ca", "quadrupole_coupling_size_MHz": 7.46, "highest_NQR_line_MHz": 1.52}, "Ca2": {"Vzz_1e21_V_per_m2": 0.73, "asymmetry": 0.18, "isotope": "43Ca", "quadrupole_coupling_size_MHz": 0.723, "highest_NQR_line_MHz": 0.155}, "In": {"Vzz_1e21_V_per_m2": 16.0, "asymmetry": 0.0, "Vzz_axis": "along c (towards a neighbouring In)", "isotope": "115In", "quadrupole_coupling_size_MHz": 298, "highest_NQR_line_MHz": 49.6}, "N": {"Vzz_1e21_V_per_m2": -0.97, "asymmetry": 0.97, "isotope": "14N", "quadrupole_coupling_size_MHz": 0.481, "highest_NQR_line_MHz": 0.477}}}, "structure": {"cell": {"a": 12.377, "c": 3.646}, "sites": [["Ca", "8h", 0.0416, 0.3317, 0], ["Ca", "8h", 0.3043, 0.3479, 0], ["In", "2a", 0, 0, 0], ["N", "8h", 0.155, 0.6658, 0]], "relaxed_in": "r²SCAN", "starting_structure": "a calculated one from the Alexandria database"}, "ground_state": {"method": "r²SCAN", "program": "dft", "energy_above_hull_meV_per_atom": 31, "magnetic_order": "ferromagnetic"}, "notes_on_the_results": {"notes": ["By Löwdin's projections, In's p orbital along the axis of Vzz holds 0.65 electrons, and the two across it 1.04 each on average. These counts move charge from anions to cations, so they compare only between sites with like neighbours, and to about 0.03 electron. In our tests such counts followed large changes of a gradient, but not always those of about 10%.", "At Ca1, Ca2 and N, a coarser mesh of k-points may change the gradient by up to a quarter, or by 0.04 × 10²¹ V/m² where it is small.", "Where the asymmetry is near 1, Vzz's sign and axis say little."]}, "run_times": {"this_property": ["r²SCAN single point with electric field gradients, 2 runs (13 atoms, spin-polarised): 28 s (324 k-points) and 59 s (768 k-points) on 16 vCPUs (AMD EPYC).", "r²SCAN single point (13 atoms, 324 k-points, spin-polarised): 36 s on 16 vCPUs (AMD EPYC).", "Together these used 33 vCPU-minutes."]}}